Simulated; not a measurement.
{"formula": "BiMnSe3", "space_group": "P2_1/m", "property": "Bader charges", "method": {"name": "r²SCAN+rVV10, with Bader's analysis of the density", "program": "our DFT code", "known_error": "In our tests on over 100 crystals, our DFT code's and VASP's mean charges of an element differed by 0.01 e in the median, and by about 0.3 e at most, in perchlorates, where our DFT code's match a calculation with all the electrons."}, "notes": ["Sites are numbered by element in the order of the structure's list, and are given only where an element's atoms differ by 0.05 e or more.", "A Bader charge is not an oxidation state: in a salt it's usually smaller, and in an alloy it also counts how the atoms share the space.", "Our own script averages the atoms' charges, and gives any maximum of the density on a bond between two like atoms of a non-metal or metalloid to those atoms.", "Electrons between the atoms, as in an electride, count as an atom's unless the density has a maximum there.", "The values leave out spin–orbit coupling.", "The remaining notes are on the crystal's structure and ground state.", "Without a U, r²SCAN+rVV10 can turn an insulating sulfide or selenide with moments into a metal, as r²SCAN did GaV₄S₈ in our tests, though most such metals had no gap in HSE06 either.", "r²SCAN+rVV10 can give a metal moments that are too large, or that the real one lacks, and can choose the wrong order."], "values": {"mean_charges_e": {"Bi": 1.11, "Mn": 1.19, "Se": -0.77}, "charges_of_unlike_sites_e": {"Se1": -0.79, "Se2": -0.66, "Se3": -0.85}, "mean_basin_volumes_Å3": {"Bi": 24.1, "Mn": 11.5, "Se": 30.2}}, "structure": {"cell": {"a": 6.379, "b": 3.922, "c": 10.142, "beta": 95.36}, "sites": [["Bi", "2e", 0.1635, 0.25, 0.1473], ["Mn", "2e", 0.2679, 0.25, 0.5122], ["Se", "2e", 0.553, 0.25, 0.356], ["Se", "2e", 0.7396, 0.25, 0.0385], ["Se", "2e", 0.9379, 0.25, 0.6337]], "relaxed_in": "r²SCAN+rVV10", "starting_structure": "a calculated one from the Alexandria database"}, "ground_state": {"method": "r²SCAN+rVV10", "program": "our DFT code", "energy_above_hull_meV_per_atom": 62, "magnetic_order": "ferromagnetic"}, "run_times": {"this_property": ["Our DFT code, r²SCAN+rVV10 single point with Bader charges (10 atoms, 392 k-points, spin-polarised): 79 s on 16 vCPUs (AMD EPYC)."]}}